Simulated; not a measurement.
{"formula": "KCl", "space_group": "Fm-3m", "property": "relaxed structure and ground state", "method": {"name": "BLYP", "program": "dft", "in_general": "The crystal is relaxed with density functional theory in a plane-wave PAW code, using BLYP, a GGA functional, with spin. DFT starts from a learned potential's guess (PET-MAD or PET-OMat) where that lies near the starting structure, and from the starting structure too where the guess goes far. A few collinear magnetic orders are tried wherever a moment survives, and the relaxation keeps the starting symmetry unless such an order lowers it. All this is at 0 K, for perfectly ordered crystals, without zero-point energy, spin–orbit coupling, a Hubbard U or long-range dispersion forces."}, "structure": {"cell": {"a": 6.469}, "sites": [["K", "4a", 0, 0, 0], ["Cl", "4b", 0.5, 0.5, 0.5]], "relaxed_in": "BLYP", "starting_structure": "a measured one from the Crystallography Open Database", "before_relaxation": {"space_group": "Fm-3m", "cell": {"a": 6.288}, "sites": [["K", "4a", 0, 0, 0], ["Cl", "4b", 0.5, 0.5, 0.5]]}}, "values": {"volume_Å3_per_atom": 33.83, "density_g_per_cm3": 1.83, "formation_energy_eV_per_atom": -2.081, "band_gap_eV": 4.89, "least_direct_gap_eV": 4.89, "magnetic_order": "none"}, "measured": ["Measured at 298 K: a = 6.288 Å (Walker et al., American Mineralogist 89, 204, 2004; COD 9003112). The relaxed volume is 8.9% larger."], "notes_on_the_results": {"notes": ["Relaxed KCl: space group Fm-3m, 2 atoms in the primitive cell, 33.83 Å³ per atom, 1.83 g/cm³", "Neighbours: K has 6 Cl at 3.23 Å [KCl₆ octahedron]. Cl has 6 K at 3.23 Å.", "Formation energy: −2.081 eV per atom, from bcc K (space group Im-3m) and Cl₂ molecules.", "Magnetism: no moments survive from a start with parallel spins.", "Band gap (BLYP): 4.89 eV, direct, at Γ."]}, "run_times": {"this_calculation": ["BLYP single point, 2 runs (2 atoms): 2 s (8×8×8 k-mesh) and 3 s (5×5×5 k-mesh, spin-polarised) on 4 vCPUs (Intel Xeon).", "BLYP relaxation (2 atoms, 5×5×5 k-mesh, 5 steps): 4 s on 4 vCPUs (Intel Xeon).", "BLYP single point with band energies, 2 runs (2 atoms, 5×5×5 k-mesh): 2 s (bands at 2 k-points) and 3 s (bands at 47 k-points) on 4 vCPUs (Intel Xeon).", "Together these used 56 vCPU-seconds."]}}